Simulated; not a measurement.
{"formula": "Cu2MgSnTe4", "space_group": "I-42m", "property": "point defect", "of": {"defect": "Sb on Sn's site"}, "method": {"name": "r²SCAN+rVV10 supercell at one k-point, searched from several starting structures in PBEsol, corrected for its size, and set against HSE06's band edges", "program": "VASP 6.6.1, with our DFT code for the band edges and the permittivity, and pydefect 0.10.1 for the correction", "known_error": "Twenty donors' levels were 0.15 eV from measured ones on average, but the seven deeper than 0.1 eV were 0.4 off and the worst 1.4; formation energies were 0.5 eV off for Schottky and Frenkel pairs, nearly all in halides, and a like calculation of neutral oxygen vacancies was 0.8 eV off."}, "notes": ["Charges from +1 to −1 were calculated, in a supercell of 48 atoms whose images lie 11.6 Å apart. There, at one mean-value k-point, away from Γ, VASP relaxed eleven defect structures with PBEsol, and then, with r²SCAN+rVV10, the best at each charge that the defect held. A relaxation stops, often at its first step in the second functional, once it is predicted to gain under 4 meV more in the first or 8 meV in the second, and that gain is counted. One that runs out of steps may have up to 50 meV left. The size correction (after Kumagai and Oba) uses a static permittivity of 11.1 to 12.1 by axis, from our DFT code's perturbation theory with r²SCAN. That functional gives this crystal a direct gap of only 0.41 eV, so the permittivity is a rough one, from a coarse k-mesh that avoids the points of high symmetry.", "The remaining notes are on the crystal's structure and ground state.", "The ground state's two gaps alone don't show whether spin–orbit coupling has inverted the bands.", "r²SCAN+rVV10 puts Cu's and Ag's filled d levels too high, so such a compound's gap is typically 0.6 to 1.1 eV too narrow, and can close.", "With spin–orbit coupling a gap in r²SCAN+rVV10 is usually too narrow, unless the bands are inverted, so it needn't be nearer the real one than the gap without."], "caution": "Some of these results are doubtful; see the notes after them.", "values": {"host_band_gap_eV": 0.93, "stable_charges": [1, 0, -1], "transition_levels": [{"charges": "+1/0", "above_valence_band_eV": 0.41, "below_conduction_band_eV": 0.52}, {"charges": "0/-1", "above_valence_band_eV": 0.84, "below_conduction_band_eV": 0.09}], "formation_energy_with_fermi_level_at_valence_band_top_eV": {"+1": 0.34, "0": 0.75, "-1": 1.59}, "formation_energy_with_fermi_level_in_mid_gap_eV": 0.75, "growth_for_these_energies": {"favours_the_defect": "most", "chemical_potentials_from_elements_at_0_K_eV": {"Sb": 0.0, "Sn": -0.35}, "in_equilibrium_with": ["the phases into which the crystal would decompose, in its place", "elemental Cu", "solid SnTe from the Materials Project", "solid Cu₅Sn₂Te₇ from the Materials Project", "solid SnSb₆Te₁₀ (structure by analogy)"]}, "unpaired_electrons": {"+1": 0, "0": 1, "-1": 0}, "capture_of_a_carrier": {"charge_before": 1, "captures": "electron", "zero_phonon_line_eV": 0.52, "relaxation_energy_eV": 0.11, "mean_phonon_energy_meV": 17, "huang_rhys_factor": 6.3, "classical_barrier_to_nonradiative_capture_eV": 0.38, "emission_peak_if_radiative_eV": 0.41, "emission_width_at_300_K_eV": 0.18}}, "structure": {"cell": {"a": 6.197, "c": 12.299}, "sites": [["Cu", "4d", 0, 0.5, 0.25], ["Mg", "2a", 0, 0, 0], ["Sn", "2b", 0, 0, 0.5], ["Te", "8i", 0.2497, 0.2497, 0.1405]], "relaxed_in": "r²SCAN+rVV10", "starting_structure": "a calculated one from the Open Quantum Materials Database"}, "ground_state": {"method": "r²SCAN+rVV10", "program": "our DFT code", "energy_above_hull_meV_per_atom": 28, "magnetic_order": "none"}, "notes_on_the_results": {"notes": ["Aligned by the mean electrostatic potential, HSE06's valence-band top lies 0.43 eV below r²SCAN+rVV10's, and its conduction-band bottom 0.10 eV above r²SCAN+rVV10's, whose gap is 0.40 eV with the supercell's settings. These values leave out spin–orbit coupling, which narrows the ground state's gap by 0.16 eV. Unless it is said below, a deep level stays put while those edges move, so its depth changes by that edge's shift.", "At a charge of +1, it has 4 Te at 2.82 Å, where Sn had 4 Te at 2.79 Å. At a charge of 0, with one unpaired electron and 66% of the atoms' spin on four Te and one Sb, it has 4 Te at 2.88 Å, where Sn had 4 Te at 2.79 Å. At a charge of −1, it has 4 Te at 2.94 to 2.98 Å, where Sn had 4 Te at 2.79 Å.", "These energies put the crystal 28 meV per atom above its competing phases of other formulas, which is within the functional's error, so it is taken as level with them, which narrows the chemical potentials' range or fixes them.", "At a charge of +1 the defect can capture an electron from the conduction-band bottom, which frees 0.52 eV. The atoms then move, by 1.9 amu^½ Å in mass-weighted distance, and give 0.11 eV to phonons, so the emission peaks at 0.41 eV. Of that relaxation, 0.02 eV is the correction for the cell's size, mostly for the ions' polarisation beyond it. The motion and its forces are only those within the cell. By the forces that set off that motion, the phonons' mean energy is 17 meV, and so the Huang–Rhys factor is 6.3. That makes the band 0.10 eV wide at half its height in the cold, and 0.18 eV at 300 K. The two states' parabolas cross 0.38 eV up, which is the classical barrier to capture without light. Any error in HSE06's gap passes into these energies. Stiff modes rule the phonons' mean energy, so the Huang–Rhys factor is a lower bound. In our tests in GaN, this method's emission peaks were 0.15 to 0.9 eV too low.", "Not every starting structure settled in the search for a distortion that traps an electron at a charge of +1, so a lower state at a charge of 0 may have been missed.", "The level (+1/0) lies inside r²SCAN's own valence band, and would leave the gap if it moved with that edge to HSE06's. The level (0/−1) lies inside r²SCAN's own conduction band, and would leave the gap if it moved with that edge to HSE06's. The level (0/−1) lies so near the conduction-band bottom that the charge −1 may not be stable. Only the nearest neighbours are listed, so longer bonds may be left out."]}, "run_times": {"this_property": ["Our DFT code, r²SCAN single point, 2 runs (8 atoms): 11 s (144 k-points) and 16 s (36 k-points) on 4 vCPUs (AMD EPYC).", "Our DFT code, r²SCAN single point with band energies, 3 runs (8 atoms): from 10 s (75 k-points, bands at 4 k-points) to 23 s (5×5×5 k-mesh, bands at 61 k-points) on 4 vCPUs (AMD EPYC), summing to 47 s.", "Our DFT code, HSE06 single point with band energies (8 atoms, 75 k-points, bands at 2 k-points): 76 s on 16 vCPUs (AMD EPYC).", "Our DFT code, HSE06 single point (8 atoms, 75 k-points): 31 s on 16 vCPUs (AMD EPYC).", "Our DFT code, r²SCAN DFPT permittivity and Born charges with their ground state (8 atoms, 32 k-points): 6.8 min on 4 vCPUs (AMD EPYC).", "Our DFT code, r²SCAN DFPT Γ-point phonons with their ground state (8 atoms, 32 k-points): 30 min on 4 vCPUs (AMD EPYC).", "pydefect, finite-size charge corrections, 11 runs: 2 to 3 s each on 4 vCPUs (AMD EPYC), summing to 27 s.", "Its runs, timed or not, include those on the perfect crystal, and any on an element, but not those behind its hull of competing phases."]}}